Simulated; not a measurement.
{"formula": "Pb5Cu2(CO3)(SO4)3(OH)6", "space_group": "Pmn2_1", "property": "orbital make-up of the electronic states", "method": {"name": "r²SCAN+U+rVV10 (U = 3 eV on Cu), with Löwdin's projections of the states", "program": "our DFT code", "known_error": "In our tests on eleven compounds of Cr to Ni, VASP's U, which acts on other orbitals than our DFT code's, gave the d states 1 to 9 points more of the valence edge, in one made the lowest empty state another band's, and moved the d states' centre up by up to 0.4 eV and the anion's p down by up to 0.6 in the five where those were compared, while another choice of orbitals often changes a share by 10 to 60% of itself."}, "notes": ["Our DFT code projects the states on free atoms' orbitals, made orthogonal by Löwdin's method, and our own script averages over energy, so counts and shares are approximate.", "A shell's centre is the mean energy of the middle 80% of its filled states, over all its element's atoms, and its marks are the means around their 10% and 90% points. Its count includes its share of the bonds, so a formally empty shell has one too.", "What a shell has below the lowest energy that is counted, as in the 2s bands of N, O and F, is left out, so its count can be short.", "Energies are from the valence-band top, and states are counted down to −12 eV, or −17 for Pb 6s. A shell may have gaps between its marks, so its centre is a mean and needn't be a level. Weight in a distant band can pull a mark far out, and the centre too.", "The U lowers the filled states of the shell that it acts on and raises the empty ones, so these figures depend on its size.", "The shares of the highest filled and the lowest empty state are means over any states that are degenerate with them. Those within 0.3 eV can differ, since a flatter band nearby can outweigh that state.", "The rest of the states lies in shells that aren't named, such as most elements' outer s, or in no orbital, as between the atoms. Most metals' empty p shells aren't projected on, so their neighbours' counts and shares take in part of that weight.", "These states are calculated without spin–orbit coupling, which would split Pb 6p.", "The remaining notes are on the crystal's structure and ground state.", "In our tests on ten oxides and oxychlorides of divalent Cu, the gap in r²SCAN with a U missed measured ones by 0.4 eV on average, and was from 1.0 too narrow to 0.4 too wide.", "r²SCAN+U+rVV10 can choose the wrong magnetic order, or give one to a crystal that really has none.", "Where Cu is beyond divalent, the gap and the moments can be false: r²SCAN with a U gave both to LaCuO₃, whose films are paramagnetic metals (Wang et al., arXiv:2504.07369, 2025)."], "caution": "The crystal's structure or ground state is in some doubt; see the notes after the results.", "values": {"filled_shells": {"Pb 6s": {"electrons_per_atom": 1.9, "centre_eV": -5.23, "lower_mark_eV": -8.2, "upper_mark_eV": -0.9}, "Pb 6p": {"electrons_per_atom": 0.9, "centre_eV": -3.62, "lower_mark_eV": -7.9, "upper_mark_eV": -0.9}, "Cu 3d": {"electrons_per_atom": 9.2, "centre_eV": -2.96, "lower_mark_eV": -5.2, "upper_mark_eV": -1.0}, "H 1s": {"electrons_per_atom": 0.3, "centre_eV": -6.27, "lower_mark_eV": -8.3, "upper_mark_eV": -3.7}, "C 2p": {"electrons_per_atom": 1.4, "centre_eV": -5.87, "lower_mark_eV": -7.3, "upper_mark_eV": -4.8}, "S 3p": {"electrons_per_atom": 1.2, "centre_eV": -6.64, "lower_mark_eV": -7.5, "upper_mark_eV": -4.5}, "O 2p": {"electrons_per_atom": 4.9, "centre_eV": -3.39, "lower_mark_eV": -7.2, "upper_mark_eV": -0.9}}, "shares_within_0.3_eV_of_the_valence_band_top_percent": {"O 2p": 72, "Cu 3d": 13, "Pb 6s": 7, "Pb 6p": 5, "the rest": 3}, "shares_within_0.3_eV_of_the_conduction_band_bottom_percent": {"Cu 3d": 68, "O 2p": 23, "Pb 6p": 3, "the rest": 5}, "shares_of_the_highest_filled_state_percent": {"O 2p": 78, "Pb 6s": 15, "Pb 6p": 6, "the rest": 1}, "shares_of_the_lowest_empty_state_percent": {"Cu 3d": 68, "O 2p": 22, "Pb 6p": 3, "the rest": 6}}, "structure": {"cell": {"a": 20.011, "b": 7.049, "c": 6.536}, "sites": [["Pb", "2a", 0, 0.0963, 0], ["Pb", "4b", 0.0991, 0.4133, 0.4648], ["Pb", "4b", 0.1628, 0.891, 0.4275], ["Cu", "4b", 0.2491, 0.4897, 0.2015], ["H", "4b", 0.1324, 0.6301, 0.1182], ["H", "4b", 0.1371, 0.6683, 0.7849], ["H", "4b", 0.251, 0.2426, 0.4665], ["C", "2a", 0, 0.845, 0.4196], ["S", "2a", 0, 0.5706, 0.9653], ["S", "4b", 0.1629, 0.1244, 0.9544], ["O", "2a", 0, 0.0177, 0.3557], ["O", "2a", 0, 0.4426, 0.1499], ["O", "2a", 0, 0.4424, 0.7842], ["O", "4b", 0.0551, 0.757, 0.4535], ["O", "4b", 0.0599, 0.6939, 0.9667], ["O", "4b", 0.1156, 0.1825, 0.1201], ["O", "4b", 0.1241, 0.1043, 0.763], ["O", "4b", 0.1607, 0.6038, 0.2365], ["O", "4b", 0.1637, 0.6328, 0.6662], ["O", "4b", 0.1942, 0.9431, 1.0142], ["O", "4b", 0.2158, 0.2699, 0.9318], ["O", "4b", 0.2258, 0.3604, 0.4574]], "relaxed_in": "r²SCAN+U+rVV10 (U = 3 eV on Cu)", "starting_structure": "a measured one from the Crystallography Open Database"}, "ground_state": {"method": "r²SCAN+U+rVV10", "program": "our DFT code", "energy_above_hull_meV_per_atom": 0, "magnetic_order": "antiferromagnetic"}, "notes_on_the_results": {"notes": ["The remaining notes are on the crystal's structure and ground state.", "In rougher runs, whose k-points may differ, another magnetic order lies only 1.0 meV per Cu above the one that is given, and has a gap in r²SCAN+U+rVV10 that is about 0.3 eV narrower.", "The electrons with a U may settle in several states, and this is the lowest that a search found in this cell."]}, "run_times": {"this_property": ["Our DFT code, r²SCAN+U+rVV10 single point with density of states (76 atoms, 48 k-points, 216-point k-mesh for the density of states, spin-polarised): 25 min on 16 vCPUs (AMD EPYC)."]}}